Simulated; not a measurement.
{"formula": "C4H4FN3O", "space_group": "P2_1/c", "property": "Bader charges", "method": {"name": "r²SCAN+rVV10, with Bader's analysis of the density", "program": "our DFT code", "known_error": "In our tests on over 100 crystals, our DFT code's and VASP's mean charges of an element differed by 0.01 e in the median, and by about 0.3 e at most, in perchlorates, where our DFT code's match a calculation with all the electrons."}, "notes": ["Sites are numbered by element in the order of the structure's list, and are given only where an element's atoms differ by 0.05 e or more.", "A Bader charge is not an oxidation state: in a salt it's usually smaller, and in an alloy it also counts how the atoms share the space.", "Our own script averages the atoms' charges, and gives any maximum of the density on a bond between two like atoms of a non-metal or metalloid to those atoms.", "The remaining notes are on the crystal's structure and ground state.", "In a crystal of molecules, the gap in r²SCAN+rVV10 was typically 35 to 45% narrower than by G₀W₀ in our tests."], "structure": {"cell": {"a": 3.968, "b": 9.448, "c": 12.929, "beta": 103.92}, "sites": [["C", "4e", 0.0228, 0.008, 0.1377], ["C", "4e", 0.0545, 0.2393, 0.6294], ["C", "4e", 0.1077, 0.6307, 0.4087], ["C", "4e", 0.4471, 0.1399, 0.2643], ["H", "4e", 0.0788, 0.0957, 0.888], ["H", "4e", 0.0616, 0.0261, 0.6071], ["H", "4e", 0.2261, 0.6243, 0.9935], ["H", "4e", 0.4255, 0.5804, 0.7512], ["O", "4e", 0.3024, 0.6377, 0.1559], ["N", "4e", 0.061, 0.6191, 0.9203], ["N", "4e", 0.299, 0.0137, 0.2225], ["N", "4e", 0.3213, 0.2377, 0.7152], ["F", "4e", 0.3871, 0.6356, 0.492]], "relaxed_in": "r²SCAN+rVV10", "starting_structure": "a measured one from the Crystallography Open Database"}, "values": {"mean_charges_e": {"C": 1.06, "H": 0.42, "O": -1.28, "N": -1.33, "F": -0.69}, "charges_of_unlike_sites_e": {"C1": 0.55, "C2": 1.22, "C3": 0.54, "C4": 1.94, "H1": 0.16, "H2": 0.51, "H3": 0.49, "H4": 0.53}, "mean_basin_volumes_Å3": {"C": 6.6, "H": 3.3, "O": 17.9, "N": 14.7, "F": 14.0}}, "ground_state": {"method": "r²SCAN+rVV10", "program": "our DFT code", "energy_above_hull_meV_per_atom": 187, "magnetic_order": "none"}, "run_times": {"this_property": ["Our DFT code, r²SCAN+rVV10 single point with Bader charges (52 atoms, 84 k-points): 15 s on 16 vCPUs (AMD EPYC)."]}}